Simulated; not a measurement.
{"material": "amorphous Mg₂Y₂O₅ on 4H-SiC", "family": "amorphous insulators on GaN and silicon carbide", "design": {"channel": "4H-SiC", "host": "Y", "guest": "Mg", "share": 0.5, "nitrogen": 0}, "what": "one periodic stack of amorphous Mg₂Y₂O₅ and 4H-SiC(0001), with two interfaces", "formula": "Mg22Y22C120H24O67Si120", "method": "Quenched from the melt with the learned potential PET-MAD, and partly relaxed in r²SCAN with the channel's inner planes held. The barriers use this stack's line-up, HSE06 edges for the channel, and dielectric-dependent PBE0 edges for the vibrating glass. The channel is two mirrored halves, whose backs are capped with hydrogen and face each other across a gap.", "check_against_measurements": {"summary": "Barriers for holes were compared with 18 photoemission values from three groups, mostly of simple oxides on GaN. A change of insulator within one group's values was 0.63 eV off, against 1.03 eV for predicting no change, but among the metal oxides alone it was hardly better than predicting no change. Barriers for electrons failed the same check (1.6 eV off, no better than no change), and oxynitrides, the interface's own dipole and the other properties are unchecked.", "properties": {"barrier for holes": {"bar": "missed, with an error in a change of 0.63 eV, where 0.5 was allowed and predicting no change gives 1.03", "least_change_taken_as_resolved": "0.65 eV"}}, "failed": {"barrier for electrons": "an error in a change of 1.63 eV, against a bar of 0.50 and 1.60 for predicting no change"}}, "known_limit": "Against 12 measured cases on GaN and SiC, ten of this method's conduction edges were within about 0.8 eV, as often high as low. MgO's was about 3 eV too low, and that of an oxide of Al and Ti 1.5 eV too high. So a change in the barrier for electrons between insulators was no better than predicting none.", "caveats": ["By our own rule, a cell is partly crystallised if its cations' strongest Bragg peak is over half a perfect crystal's. Glassy ones have 0.15 to 0.4 of it, and some lie between.", "The hybrid's gaps of these glasses can miss those of real films by about 2 eV either way. Silica's is 9.9 eV against a measured 8.9 (Afanas'ev and Stesmans, 2000), and MgO's barriers on GaN are 2.3 eV for holes and 0.1 for electrons, against a measured 1.2 and 2.8 (Supardan and colleagues, 2019)."], "quench_ps": 13.8, "partly_crystallised": false, "strongest_bragg_peak_of_the_cations": 0.21, "barriers_ev": {"electrons": -0.219, "holes": 2.749}, "r2scan_gap_at_one_k_point_ev": 1.553, "largest_force_left_ev_angstrom": 0.517, "structure_from_learned_potential": {"lattice_angstrom": [[9.228, 5.328, 0.0], [-9.228, 5.328, 0.0], [0.0, 0.0, 44.204]], "sites_fractional": [["Si", 0.0017, 0.4978, 0.6196], ["Si", 0.1698, 0.8309, 0.6202], ["Si", 0.9963, 0.9941, 0.6201], ["Si", 0.1669, 0.3358, 0.6213], ["Si", 0.3373, 0.6689, 0.6206], ["Si", 0.3297, 0.1658, 0.6215], ["Si", 0.4958, 0.4948, 0.62], ["Si", 0.6654, 0.8362, 0.62], ["Si", 0.5006, 0.0049, 0.6204], ["Si", 0.6648, 0.3317, 0.621], ["Si", 0.835, 0.6637, 0.6187], ["Si", 0.8371, 0.1677, 0.6217], ["C", 0.169, 0.6656, 0.6059], ["C", 0.3326, 0.001, 0.6064], ["C", 0.1642, 0.1654, 0.6069], ["C", 0.3339, 0.5011, 0.6061], ["C", 0.5002, 0.8368, 0.6059], ["C", 0.4977, 0.33, 0.6062], ["C", 0.6661, 0.6659, 0.6069], ["C", 0.8331, 0.9992, 0.6061], ["C", 0.6685, 0.1677, 0.6065], ["C", 0.8326, 0.497, 0.6058], ["C", 0.0017, 0.8304, 0.6058], ["C", 0.0011, 0.3327, 0.6057], ["Si", 0.1672, 0.6664, 0.5631], ["Si", 0.3332, 0.0005, 0.5633], ["Si", 0.1662, 0.1666, 0.5637], ["Si", 0.333, 0.5001, 0.5633], ["Si", 0.5, 0.8342, 0.5631], ["Si", 0.4993, 0.3323, 0.5633], ["Si", 0.6664, 0.6666, 0.5633], ["Si", 0.8333, 0.0002, 0.5633], ["Si", 0.6671, 0.1669, 0.5635], ["Si", 0.833, 0.499, 0.563], ["Si", 0.0005, 0.8329, 0.5629], ["Si", 0.0001, 0.3329, 0.5633], ["C", 0.1667, 0.5, 0.5489], ["C", 0.3333, 0.8333, 0.5489], ["C", 0.1667, 1.0, 0.5489], ["C", 0.3333, 0.3333, 0.5489], ["C", 0.5, 0.6667, 0.5489], ["C", 0.5, 0.1667, 0.5489], ["C", 0.6667, 0.5, 0.5489], ["C", 0.8333, 0.8333, 0.5489], ["C", 0.6667, 1.0, 0.5489], ["C", 0.8333, 0.3333, 0.5489], ["C", 0.0, 0.6667, 0.5489], ["C", 0.0, 0.1667, 0.5489], ["Si", 0.1667, 0.5, 0.506], ["Si", 0.3333, 0.8333, 0.506], ["Si", 0.1667, 1.0, 0.506], ["Si", 0.3333, 0.3333, 0.506], ["Si", 0.5, 0.6667, 0.506], ["Si", 0.5, 0.1667, 0.506], ["Si", 0.6667, 0.5, 0.506], ["Si", 0.8333, 0.8333, 0.506], ["Si", 0.6667, 1.0, 0.506], ["Si", 0.8333, 0.3333, 0.506], ["Si", 0.0, 0.6667, 0.506], ["Si", 0.0, 0.1667, 0.506], ["C", 0.1667, 0.6667, 0.4918], ["C", 0.3333, 0.0, 0.4918], ["C", 0.1667, 0.1667, 0.4918], ["C", 0.3333, 0.5, 0.4918], ["C", 0.5, 0.8333, 0.4918], ["C", 0.5, 0.3333, 0.4918], ["C", 0.6667, 0.6667, 0.4918], ["C", 0.8333, 0.0, 0.4918], ["C", 0.6667, 0.1667, 0.4918], ["C", 0.8333, 0.5, 0.4918], ["C", 0.0, 0.8333, 0.4918], ["C", 0.0, 0.3333, 0.4918], ["Si", 0.1667, 0.6667, 0.4491], ["Si", 0.3333, 0.0, 0.4491], ["Si", 0.1667, 0.1667, 0.4491], ["Si", 0.3333, 0.5, 0.4491], ["Si", 0.5, 0.8333, 0.4491], ["Si", 0.5, 0.3333, 0.4491], ["Si", 0.6667, 0.6667, 0.4491], ["Si", 0.8333, 0.0, 0.4491], ["Si", 0.6667, 0.1667, 0.4491], ["Si", 0.8333, 0.5, 0.4491], ["Si", 0.0, 0.8333, 0.4491], ["Si", 0.0, 0.3333, 0.4491], ["C", 1.0, 0.5, 0.435], ["C", 0.1667, 0.8333, 0.435], ["C", 0.0, 0.0, 0.435], ["C", 0.1667, 0.3333, 0.435], ["C", 0.3333, 0.6667, 0.435], ["C", 0.3333, 0.1667, 0.435], ["C", 0.5, 0.5, 0.435], ["C", 0.6667, 0.8333, 0.435], ["C", 0.5, 1.0, 0.435], ["C", 0.6667, 0.3333, 0.435], ["C", 0.8333, 0.6667, 0.435], ["C", 0.8333, 0.1667, 0.435], ["Si", 1.0, 0.5, 0.3921], ["Si", 0.1667, 0.8333, 0.3921], ["Si", 0.0, 0.0, 0.3921], ["Si", 0.1667, 0.3333, 0.3921], ["Si", 0.3333, 0.6667, 0.3921], ["Si", 0.3333, 0.1667, 0.3921], ["Si", 0.5, 0.5, 0.3921], ["Si", 0.6667, 0.8333, 0.3921], ["Si", 0.5, 1.0, 0.3921], ["Si", 0.6667, 0.3333, 0.3921], ["Si", 0.8333, 0.6667, 0.3921], ["Si", 0.8333, 0.1667, 0.3921], ["C", 0.1667, 0.6667, 0.3778], ["C", 0.3333, 0.0, 0.3778], ["C", 0.1667, 0.1667, 0.3778], ["C", 0.3333, 0.5, 0.3778], ["C", 0.5, 0.8333, 0.3778], ["C", 0.5, 0.3333, 0.3778], ["C", 0.6667, 0.6667, 0.3778], ["C", 0.8333, 0.0, 0.3778], ["C", 0.6667, 0.1667, 0.3778], ["C", 0.8333, 0.5, 0.3778], ["C", 0.0, 0.8333, 0.3778], ["C", 0.0, 0.3333, 0.3778], ["H", 0.1667, 0.6667, 0.3536], ["H", 0.3333, 0.0, 0.3536], ["H", 0.1667, 0.1667, 0.3536], ["H", 0.3333, 0.5, 0.3536], ["H", 0.5, 0.8333, 0.3536], ["H", 0.5, 0.3333, 0.3536], ["H", 0.6667, 0.6667, 0.3536], ["H", 0.8333, 0.0, 0.3536], ["H", 0.6667, 0.1667, 0.3536], ["H", 0.8333, 0.5, 0.3536], ["H", 0.0, 0.8333, 0.3536], ["H", 0.0, 0.3333, 0.3536], ["Si", 0.9997, 0.5022, 0.9998], ["Si", 0.167, 0.8345, 0.9981], ["Si", 0.0026, 0.0025, 0.0006], ["Si", 0.1664, 0.3338, 0.0009], ["Si", 0.3308, 0.6627, 0.997], ["Si", 0.3326, 0.1656, 0.9994], ["Si", 0.4958, 0.4961, 0.0005], ["Si", 0.6689, 0.8379, 0.0], ["Si", 0.4977, 0.9988, 0.9991], ["Si", 0.6644, 0.335, 0.0013], ["Si", 0.8343, 0.6682, 0.9997], ["Si", 0.8336, 0.1681, 0.0007], ["C", 0.1675, 0.6686, 0.013], ["C", 0.3322, 0.9994, 0.0136], ["C", 0.1678, 0.1671, 0.0145], ["C", 0.3326, 0.5004, 0.0144], ["C", 0.4985, 0.8321, 0.0126], ["C", 0.4973, 0.3313, 0.0148], ["C", 0.6661, 0.6672, 0.0132], ["C", 0.8355, 0.002, 0.0145], ["C", 0.6651, 0.1666, 0.014], ["C", 0.8327, 0.5016, 0.0142], ["C", 0.0005, 0.834, 0.0136], ["C", 0.9995, 0.3352, 0.0143], ["Si", 0.1673, 0.6673, 0.0562], ["Si", 0.333, 0.9996, 0.0565], ["Si", 0.1671, 0.1668, 0.0571], ["Si", 0.3332, 0.5005, 0.0568], ["Si", 0.4991, 0.8327, 0.0562], ["Si", 0.499, 0.3326, 0.0572], ["Si", 0.6666, 0.6668, 0.0566], ["Si", 0.8338, 0.0003, 0.0572], ["Si", 0.6661, 0.1664, 0.0569], ["Si", 0.8335, 0.5005, 0.057], ["Si", 0.0003, 0.8333, 0.0567], ["Si", 1.0, 0.3339, 0.057], ["C", 0.1667, 0.5, 0.0711], ["C", 0.3333, 0.8333, 0.0711], ["C", 0.1667, 1.0, 0.0711], ["C", 0.3333, 0.3333, 0.0711], ["C", 0.5, 0.6667, 0.0711], ["C", 0.5, 0.1667, 0.0711], ["C", 0.6667, 0.5, 0.0711], ["C", 0.8333, 0.8333, 0.0711], ["C", 0.6667, 1.0, 0.0711], ["C", 0.8333, 0.3333, 0.0711], ["C", 0.0, 0.6667, 0.0711], ["C", 0.0, 0.1667, 0.0711], ["Si", 0.1667, 0.5, 0.1139], ["Si", 0.3333, 0.8333, 0.1139], ["Si", 0.1667, 1.0, 0.1139], ["Si", 0.3333, 0.3333, 0.1139], ["Si", 0.5, 0.6667, 0.1139], ["Si", 0.5, 0.1667, 0.1139], ["Si", 0.6667, 0.5, 0.1139], ["Si", 0.8333, 0.8333, 0.1139], ["Si", 0.6667, 1.0, 0.1139], ["Si", 0.8333, 0.3333, 0.1139], ["Si", 0.0, 0.6667, 0.1139], ["Si", 0.0, 0.1667, 0.1139], ["C", 0.1667, 0.6667, 0.1282], ["C", 0.3333, 0.0, 0.1282], ["C", 0.1667, 0.1667, 0.1282], ["C", 0.3333, 0.5, 0.1282], ["C", 0.5, 0.8333, 0.1282], ["C", 0.5, 0.3333, 0.1282], ["C", 0.6667, 0.6667, 0.1282], ["C", 0.8333, 0.0, 0.1282], ["C", 0.6667, 0.1667, 0.1282], ["C", 0.8333, 0.5, 0.1282], ["C", 0.0, 0.8333, 0.1282], ["C", 0.0, 0.3333, 0.1282], ["Si", 0.1667, 0.6667, 0.1709], ["Si", 0.3333, 0.0, 0.1709], ["Si", 0.1667, 0.1667, 0.1709], ["Si", 0.3333, 0.5, 0.1709], ["Si", 0.5, 0.8333, 0.1709], ["Si", 0.5, 0.3333, 0.1709], ["Si", 0.6667, 0.6667, 0.1709], ["Si", 0.8333, 0.0, 0.1709], ["Si", 0.6667, 0.1667, 0.1709], ["Si", 0.8333, 0.5, 0.1709], ["Si", 0.0, 0.8333, 0.1709], ["Si", 0.0, 0.3333, 0.1709], ["C", 1.0, 0.5, 0.185], ["C", 0.1667, 0.8333, 0.185], ["C", 0.0, 0.0, 0.185], ["C", 0.1667, 0.3333, 0.185], ["C", 0.3333, 0.6667, 0.185], ["C", 0.3333, 0.1667, 0.185], ["C", 0.5, 0.5, 0.185], ["C", 0.6667, 0.8333, 0.185], ["C", 0.5, 1.0, 0.185], ["C", 0.6667, 0.3333, 0.185], ["C", 0.8333, 0.6667, 0.185], ["C", 0.8333, 0.1667, 0.185], ["Si", 1.0, 0.5, 0.2278], ["Si", 0.1667, 0.8333, 0.2278], ["Si", 0.0, 0.0, 0.2278], ["Si", 0.1667, 0.3333, 0.2278], ["Si", 0.3333, 0.6667, 0.2278], ["Si", 0.3333, 0.1667, 0.2278], ["Si", 0.5, 0.5, 0.2278], ["Si", 0.6667, 0.8333, 0.2278], ["Si", 0.5, 1.0, 0.2278], ["Si", 0.6667, 0.3333, 0.2278], ["Si", 0.8333, 0.6667, 0.2278], ["Si", 0.8333, 0.1667, 0.2278], ["C", 0.1667, 0.6667, 0.2421], ["C", 0.3333, 0.0, 0.2421], ["C", 0.1667, 0.1667, 0.2421], ["C", 0.3333, 0.5, 0.2421], ["C", 0.5, 0.8333, 0.2421], ["C", 0.5, 0.3333, 0.2421], ["C", 0.6667, 0.6667, 0.2421], ["C", 0.8333, 0.0, 0.2421], ["C", 0.6667, 0.1667, 0.2421], ["C", 0.8333, 0.5, 0.2421], ["C", 0.0, 0.8333, 0.2421], ["C", 0.0, 0.3333, 0.2421], ["H", 0.1667, 0.6667, 0.2663], ["H", 0.3333, 0.0, 0.2663], ["H", 0.1667, 0.1667, 0.2663], ["H", 0.3333, 0.5, 0.2663], ["H", 0.5, 0.8333, 0.2663], ["H", 0.5, 0.3333, 0.2663], ["H", 0.6667, 0.6667, 0.2663], ["H", 0.8333, 0.0, 0.2663], ["H", 0.6667, 0.1667, 0.2663], ["H", 0.8333, 0.5, 0.2663], ["H", 0.0, 0.8333, 0.2663], ["H", 0.0, 0.3333, 0.2663], ["Y", 0.7929, 0.9649, 0.7393], ["Mg", 0.3336, 0.9878, 0.9358], ["O", 0.8408, 0.6715, 0.9616], ["O", 0.8392, 0.6587, 0.6568], ["Y", 0.8554, 0.0198, 0.9317], ["Y", 0.5177, 0.0943, 0.8123], ["O", 0.784, 0.3428, 0.7129], ["O", 0.1659, 0.8462, 0.9607], ["Y", 0.6664, 0.6632, 0.6809], ["Y", 0.8526, 0.3845, 0.8127], ["O", 0.1242, 0.0342, 0.9018], ["O", 0.0043, 0.5023, 0.6565], ["Y", 0.25, 0.0567, 0.7491], ["O", 0.1715, 0.341, 0.658], ["Mg", 0.9458, 0.9248, 0.8698], ["O", 0.5252, 0.294, 0.7918], ["O", 0.0388, 0.3325, 0.7902], ["Mg", 0.8257, 0.4956, 0.9399], ["Mg", 0.4807, 0.3289, 0.9352], ["O", 0.8462, 0.5697, 0.8288], ["O", 0.2899, 0.2723, 0.7211], ["O", 0.9681, 0.1028, 0.8513], ["O", 0.3772, 0.1294, 0.8439], ["Mg", 0.3241, 0.0011, 0.6833], ["O", 0.343, 0.8279, 0.7135], ["O", 0.6969, 0.0375, 0.9018], ["Y", 0.8698, 0.234, 0.875], ["O", 0.7699, 0.7778, 0.8393], ["O", 0.5824, 0.4916, 0.7174], ["O", 0.0608, 0.837, 0.8513], ["O", 0.4603, 0.1434, 0.7199], ["Mg", 0.0127, 0.8222, 0.6796], ["O", 0.7391, 0.2394, 0.7735], ["Mg", 0.018, 0.1415, 0.8068], ["O", 0.6952, 0.2426, 0.8453], ["O", 0.9912, 0.1761, 0.7294], ["Y", 0.9389, 0.7863, 0.8065], ["O", 0.7632, 0.6082, 0.7725], ["O", 0.841, 0.1687, 0.6581], ["O", 0.4932, 0.4848, 0.6571], ["Mg", 0.6893, 0.1735, 0.6813], ["O", 0.7967, 0.7841, 0.7208], ["Mg", 0.2436, 0.9937, 0.8734], ["O", 0.0225, 0.2298, 0.9101], ["Y", 0.6655, 0.1797, 0.9344], ["O", 0.1766, 0.8295, 0.6577], ["Y", 0.1393, 0.4708, 0.9321], ["Y", 0.2524, 0.3754, 0.7577], ["Mg", 0.1447, 0.21, 0.8785], ["O", 0.3934, 0.9667, 0.7729], ["O", 0.2594, 0.5911, 0.8859], ["O", 0.494, 0.4844, 0.9638], ["Y", 0.244, 0.7333, 0.7667], ["O", 0.827, 0.1603, 0.9637], ["O", 0.9935, 0.5037, 0.9627], ["Mg", 0.4447, 0.3296, 0.6877], ["O", 0.1381, 0.9756, 0.7081], ["O", 0.479, 0.1634, 0.9093], ["Mg", 0.1798, 0.1868, 0.9382], ["O", 0.3301, 0.1641, 0.9618], ["O", 0.9874, 0.9729, 0.657], ["O", 0.1621, 0.3278, 0.9642], ["O", 0.3243, 0.1647, 0.6593], ["O", 0.2008, 0.1766, 0.7854], ["Mg", 0.9176, 0.7126, 0.7397], ["Mg", 0.0081, 0.8471, 0.9381], ["O", 0.6574, 0.4855, 0.9114], ["Y", 0.6394, 0.6629, 0.9357], ["O", 0.4561, 0.5166, 0.7847], ["O", 0.3175, 0.6425, 0.9604], ["O", 0.2174, 0.6547, 0.8137], ["Y", 0.1355, 0.6682, 0.8589], ["O", 0.4933, 0.0036, 0.9619], ["Mg", 0.5441, 0.2686, 0.8706], ["O", 0.4987, 0.0151, 0.6581], ["Mg", 0.623, 0.4973, 0.8061], ["O", 0.012, 0.0083, 0.9628], ["Mg", 0.5029, 0.9876, 0.7358], ["O", 0.6615, 0.343, 0.9639], ["O", 0.651, 0.831, 0.6574], ["Mg", 0.3548, 0.2717, 0.8176], ["O", 0.3489, 0.6831, 0.6578], ["Y", 0.1735, 0.6309, 0.6903], ["O", 0.0085, 0.4299, 0.8486], ["O", 0.3199, 0.3345, 0.9085], ["Mg", 0.6053, 0.6309, 0.7512], ["Mg", 0.8425, 0.4871, 0.6796], ["O", 0.6654, 0.3335, 0.6584], ["O", 0.5681, 0.7005, 0.8916], ["Mg", 0.5067, 0.8603, 0.6799], ["Y", 0.9363, 0.3312, 0.7426], ["O", 0.6555, 0.009, 0.7102], ["O", 0.8562, 0.3748, 0.9097], ["O", 0.8517, 0.809, 0.9075], ["O", 0.9842, 0.6492, 0.7066], ["Y", 0.6402, 0.8272, 0.8088], ["O", 0.5525, 0.4455, 0.8491], ["O", 0.244, 0.3419, 0.8419], ["O", 0.8644, 0.9537, 0.7887], ["O", 0.538, 0.9144, 0.8366], ["Y", 0.6205, 0.3353, 0.7447], ["Y", 0.7547, 0.6144, 0.8707], ["Y", 0.398, 0.4945, 0.8754], ["O", 0.0853, 0.8109, 0.7681], ["O", 0.2911, 0.8613, 0.8929], ["O", 0.1648, 0.5236, 0.7383], ["Y", 0.1017, 0.1601, 0.6875], ["Mg", 0.1677, 0.4526, 0.8226], ["O", 0.5806, 0.8075, 0.7614], ["Y", 0.4911, 0.8541, 0.8846], ["O", 0.6848, 0.8505, 0.9628]]}, "structure_after_r2scan": {"lattice_angstrom": [[9.228, 5.328, 0.0], [-9.228, 5.328, 0.0], [0.0, 0.0, 44.204]], "sites_fractional": [["Si", 0.0024, 0.4987, 0.6194], ["Si", 0.1706, 0.8319, 0.62], ["Si", 0.9978, 0.9965, 0.6204], ["Si", 0.1673, 0.3369, 0.6211], ["Si", 0.3388, 0.6698, 0.6202], ["Si", 0.3308, 0.167, 0.6213], ["Si", 0.4966, 0.4952, 0.6201], ["Si", 0.6667, 0.8376, 0.6198], ["Si", 0.5018, 0.0062, 0.62], ["Si", 0.6658, 0.3331, 0.6209], ["Si", 0.8369, 0.6655, 0.6188], ["Si", 0.8374, 0.169, 0.6214], ["C", 0.1698, 0.6665, 0.6058], ["C", 0.3333, 0.0019, 0.6063], ["C", 0.1652, 0.1667, 0.6069], ["C", 0.335, 0.5017, 0.6061], ["C", 0.5015, 0.8379, 0.6057], ["C", 0.4988, 0.3311, 0.6062], ["C", 0.6672, 0.6668, 0.6071], ["C", 0.8343, 0.0004, 0.6061], ["C", 0.6691, 0.1692, 0.6062], ["C", 0.8336, 0.4985, 0.6058], ["C", 0.0027, 0.8323, 0.6059], ["C", 0.0018, 0.3338, 0.6055], ["Si", 0.1674, 0.6665, 0.5631], ["Si", 0.3333, 0.0006, 0.5633], ["Si", 0.1662, 0.1667, 0.5637], ["Si", 0.3332, 0.5001, 0.5633], ["Si", 0.5002, 0.8344, 0.5631], ["Si", 0.4994, 0.3323, 0.5633], ["Si", 0.6666, 0.6666, 0.5634], ["Si", 0.8336, 0.0004, 0.5634], ["Si", 0.6672, 0.1672, 0.5635], ["Si", 0.8331, 0.4991, 0.563], ["Si", 0.0007, 0.8332, 0.5631], ["Si", 0.0003, 0.3331, 0.5632], ["C", 0.1667, 0.5, 0.5489], ["C", 0.3333, 0.8333, 0.5489], ["C", 0.1667, 1.0, 0.5489], ["C", 0.3333, 0.3333, 0.5489], ["C", 0.5, 0.6667, 0.5489], ["C", 0.5, 0.1667, 0.5489], ["C", 0.6667, 0.5, 0.5489], ["C", 0.8333, 0.8333, 0.5489], ["C", 0.6667, 1.0, 0.5489], ["C", 0.8333, 0.3333, 0.5489], ["C", 0.0, 0.6667, 0.5489], ["C", 0.0, 0.1667, 0.5489], ["Si", 0.1667, 0.5, 0.506], ["Si", 0.3333, 0.8333, 0.506], ["Si", 0.1667, 1.0, 0.506], ["Si", 0.3333, 0.3333, 0.506], ["Si", 0.5, 0.6667, 0.506], ["Si", 0.5, 0.1667, 0.506], ["Si", 0.6667, 0.5, 0.506], ["Si", 0.8333, 0.8333, 0.506], ["Si", 0.6667, 1.0, 0.506], ["Si", 0.8333, 0.3333, 0.506], ["Si", 0.0, 0.6667, 0.506], ["Si", 0.0, 0.1667, 0.506], ["C", 0.1667, 0.6667, 0.4918], ["C", 0.3333, 0.0, 0.4918], ["C", 0.1667, 0.1667, 0.4918], ["C", 0.3333, 0.5, 0.4918], ["C", 0.5, 0.8333, 0.4918], ["C", 0.5, 0.3333, 0.4918], ["C", 0.6667, 0.6667, 0.4918], ["C", 0.8333, 0.0, 0.4918], ["C", 0.6667, 0.1667, 0.4918], ["C", 0.8333, 0.5, 0.4918], ["C", 0.0, 0.8333, 0.4918], ["C", 0.0, 0.3333, 0.4918], ["Si", 0.1667, 0.6667, 0.4491], ["Si", 0.3333, 0.0, 0.4491], ["Si", 0.1667, 0.1667, 0.4491], ["Si", 0.3333, 0.5, 0.4491], ["Si", 0.5, 0.8333, 0.4491], ["Si", 0.5, 0.3333, 0.4491], ["Si", 0.6667, 0.6667, 0.4491], ["Si", 0.8333, 0.0, 0.4491], ["Si", 0.6667, 0.1667, 0.4491], ["Si", 0.8333, 0.5, 0.4491], ["Si", 0.0, 0.8333, 0.4491], ["Si", 0.0, 0.3333, 0.4491], ["C", 1.0, 0.5, 0.435], ["C", 0.1667, 0.8333, 0.435], ["C", 0.0, 0.0, 0.435], ["C", 0.1667, 0.3333, 0.435], ["C", 0.3333, 0.6667, 0.435], ["C", 0.3333, 0.1667, 0.435], ["C", 0.5, 0.5, 0.435], ["C", 0.6667, 0.8333, 0.435], ["C", 0.5, 1.0, 0.435], ["C", 0.6667, 0.3333, 0.435], ["C", 0.8333, 0.6667, 0.435], ["C", 0.8333, 0.1667, 0.435], ["Si", 1.0, 0.5, 0.3921], ["Si", 0.1667, 0.8333, 0.3921], ["Si", 0.0, 0.0, 0.3921], ["Si", 0.1667, 0.3333, 0.3921], ["Si", 0.3333, 0.6667, 0.3921], ["Si", 0.3333, 0.1667, 0.3921], ["Si", 0.5, 0.5, 0.3921], ["Si", 0.6667, 0.8333, 0.3921], ["Si", 0.5, 1.0, 0.3921], ["Si", 0.6667, 0.3333, 0.3921], ["Si", 0.8333, 0.6667, 0.3921], ["Si", 0.8333, 0.1667, 0.3921], ["C", 0.1667, 0.6667, 0.3778], ["C", 0.3333, 0.0, 0.3778], ["C", 0.1667, 0.1667, 0.3778], ["C", 0.3333, 0.5, 0.3778], ["C", 0.5, 0.8333, 0.3778], ["C", 0.5, 0.3333, 0.3778], ["C", 0.6667, 0.6667, 0.3778], ["C", 0.8333, 0.0, 0.3778], ["C", 0.6667, 0.1667, 0.3778], ["C", 0.8333, 0.5, 0.3778], ["C", 0.0, 0.8333, 0.3778], ["C", 0.0, 0.3333, 0.3778], ["H", 0.1667, 0.6667, 0.3536], ["H", 0.3333, 0.0, 0.3536], ["H", 0.1667, 0.1667, 0.3536], ["H", 0.3333, 0.5, 0.3536], ["H", 0.5, 0.8333, 0.3536], ["H", 0.5, 0.3333, 0.3536], ["H", 0.6667, 0.6667, 0.3536], ["H", 0.8333, 0.0, 0.3536], ["H", 0.6667, 0.1667, 0.3536], ["H", 0.8333, 0.5, 0.3536], ["H", 0.0, 0.8333, 0.3536], ["H", 0.0, 0.3333, 0.3536], ["Si", 0.998, 0.4992, 0.9989], ["Si", 0.1656, 0.8326, 0.9985], ["Si", 0.0007, 0.0015, 0.0007], ["Si", 0.1646, 0.3312, 0.0021], ["Si", 0.3305, 0.6612, 0.9974], ["Si", 0.3314, 0.1646, 0.9997], ["Si", 0.4947, 0.4946, 0.0008], ["Si", 0.6679, 0.8367, 0.0001], ["Si", 0.4948, 0.9963, 0.9992], ["Si", 0.6619, 0.3323, 0.0009], ["Si", 0.8315, 0.6649, 0.9999], ["Si", 0.8311, 0.166, 0.0004], ["C", 0.1656, 0.6661, 0.0127], ["C", 0.3304, 0.998, 0.0138], ["C", 0.1663, 0.165, 0.0148], ["C", 0.3314, 0.4988, 0.0147], ["C", 0.4976, 0.8307, 0.0127], ["C", 0.4964, 0.3301, 0.0149], ["C", 0.6647, 0.6659, 0.0133], ["C", 0.8341, 0.001, 0.0145], ["C", 0.6631, 0.1647, 0.0138], ["C", 0.8315, 0.499, 0.0138], ["C", 0.9984, 0.8322, 0.0134], ["C", 0.9974, 0.3334, 0.0143], ["Si", 0.1668, 0.6666, 0.0561], ["Si", 0.3327, 0.9995, 0.0566], ["Si", 0.1668, 0.1661, 0.0573], ["Si", 0.3331, 0.5003, 0.057], ["Si", 0.499, 0.8324, 0.0562], ["Si", 0.4989, 0.3322, 0.0572], ["Si", 0.6664, 0.6666, 0.0567], ["Si", 0.8336, 0.0003, 0.0571], ["Si", 0.6657, 0.1661, 0.0568], ["Si", 0.8333, 0.4999, 0.0568], ["Si", 0.9998, 0.833, 0.0567], ["Si", 0.9993, 0.3336, 0.057], ["C", 0.1667, 0.5, 0.0711], ["C", 0.3333, 0.8333, 0.0711], ["C", 0.1667, 1.0, 0.0711], ["C", 0.3333, 0.3333, 0.0711], ["C", 0.5, 0.6667, 0.0711], ["C", 0.5, 0.1667, 0.0711], ["C", 0.6667, 0.5, 0.0711], ["C", 0.8333, 0.8333, 0.0711], ["C", 0.6667, 1.0, 0.0711], ["C", 0.8333, 0.3333, 0.0711], ["C", 0.0, 0.6667, 0.0711], ["C", 0.0, 0.1667, 0.0711], ["Si", 0.1667, 0.5, 0.1139], ["Si", 0.3333, 0.8333, 0.1139], ["Si", 0.1667, 1.0, 0.1139], ["Si", 0.3333, 0.3333, 0.1139], ["Si", 0.5, 0.6667, 0.1139], ["Si", 0.5, 0.1667, 0.1139], ["Si", 0.6667, 0.5, 0.1139], ["Si", 0.8333, 0.8333, 0.1139], ["Si", 0.6667, 1.0, 0.1139], ["Si", 0.8333, 0.3333, 0.1139], ["Si", 0.0, 0.6667, 0.1139], ["Si", 0.0, 0.1667, 0.1139], ["C", 0.1667, 0.6667, 0.1282], ["C", 0.3333, 0.0, 0.1282], ["C", 0.1667, 0.1667, 0.1282], ["C", 0.3333, 0.5, 0.1282], ["C", 0.5, 0.8333, 0.1282], ["C", 0.5, 0.3333, 0.1282], ["C", 0.6667, 0.6667, 0.1282], ["C", 0.8333, 0.0, 0.1282], ["C", 0.6667, 0.1667, 0.1282], ["C", 0.8333, 0.5, 0.1282], ["C", 0.0, 0.8333, 0.1282], ["C", 0.0, 0.3333, 0.1282], ["Si", 0.1667, 0.6667, 0.1709], ["Si", 0.3333, 0.0, 0.1709], ["Si", 0.1667, 0.1667, 0.1709], ["Si", 0.3333, 0.5, 0.1709], ["Si", 0.5, 0.8333, 0.1709], ["Si", 0.5, 0.3333, 0.1709], ["Si", 0.6667, 0.6667, 0.1709], ["Si", 0.8333, 0.0, 0.1709], ["Si", 0.6667, 0.1667, 0.1709], ["Si", 0.8333, 0.5, 0.1709], ["Si", 0.0, 0.8333, 0.1709], ["Si", 0.0, 0.3333, 0.1709], ["C", 1.0, 0.5, 0.185], ["C", 0.1667, 0.8333, 0.185], ["C", 0.0, 0.0, 0.185], ["C", 0.1667, 0.3333, 0.185], ["C", 0.3333, 0.6667, 0.185], ["C", 0.3333, 0.1667, 0.185], ["C", 0.5, 0.5, 0.185], ["C", 0.6667, 0.8333, 0.185], ["C", 0.5, 1.0, 0.185], ["C", 0.6667, 0.3333, 0.185], ["C", 0.8333, 0.6667, 0.185], ["C", 0.8333, 0.1667, 0.185], ["Si", 1.0, 0.5, 0.2278], ["Si", 0.1667, 0.8333, 0.2278], ["Si", 0.0, 0.0, 0.2278], ["Si", 0.1667, 0.3333, 0.2278], ["Si", 0.3333, 0.6667, 0.2278], ["Si", 0.3333, 0.1667, 0.2278], ["Si", 0.5, 0.5, 0.2278], ["Si", 0.6667, 0.8333, 0.2278], ["Si", 0.5, 1.0, 0.2278], ["Si", 0.6667, 0.3333, 0.2278], ["Si", 0.8333, 0.6667, 0.2278], ["Si", 0.8333, 0.1667, 0.2278], ["C", 0.1667, 0.6667, 0.2421], ["C", 0.3333, 0.0, 0.2421], ["C", 0.1667, 0.1667, 0.2421], ["C", 0.3333, 0.5, 0.2421], ["C", 0.5, 0.8333, 0.2421], ["C", 0.5, 0.3333, 0.2421], ["C", 0.6667, 0.6667, 0.2421], ["C", 0.8333, 0.0, 0.2421], ["C", 0.6667, 0.1667, 0.2421], ["C", 0.8333, 0.5, 0.2421], ["C", 0.0, 0.8333, 0.2421], ["C", 0.0, 0.3333, 0.2421], ["H", 0.1667, 0.6667, 0.2663], ["H", 0.3333, 0.0, 0.2663], ["H", 0.1667, 0.1667, 0.2663], ["H", 0.3333, 0.5, 0.2663], ["H", 0.5, 0.8333, 0.2663], ["H", 0.5, 0.3333, 0.2663], ["H", 0.6667, 0.6667, 0.2663], ["H", 0.8333, 0.0, 0.2663], ["H", 0.6667, 0.1667, 0.2663], ["H", 0.8333, 0.5, 0.2663], ["H", 0.0, 0.8333, 0.2663], ["H", 0.0, 0.3333, 0.2663], ["Y", 0.8013, 0.9706, 0.7379], ["Mg", 0.327, 0.9809, 0.9361], ["O", 0.8348, 0.6645, 0.9617], ["O", 0.8435, 0.6624, 0.657], ["Y", 0.8497, 0.0184, 0.9311], ["Y", 0.5489, 0.117, 0.8089], ["O", 0.794, 0.3463, 0.7129], ["O", 0.1627, 0.8422, 0.9611], ["Y", 0.6687, 0.6656, 0.68], ["Y", 0.8982, 0.4209, 0.8132], ["O", 0.1516, 0.0586, 0.9021], ["O", 0.0052, 0.5039, 0.6562], ["Y", 0.2634, 0.0721, 0.7492], ["O", 0.1719, 0.3437, 0.6578], ["Mg", 0.9909, 0.9489, 0.8739], ["O", 0.508, 0.2952, 0.7884], ["O", 0.0548, 0.3418, 0.7927], ["Mg", 0.817, 0.4864, 0.9393], ["Mg", 0.4788, 0.3293, 0.9354], ["O", 0.9056, 0.6041, 0.8373], ["O", 0.3001, 0.2814, 0.7228], ["O", 0.9724, 0.1013, 0.8529], ["O", 0.4088, 0.132, 0.8433], ["Mg", 0.3269, 0.001, 0.6829], ["O", 0.3447, 0.8333, 0.7119], ["O", 0.693, 0.0347, 0.901], ["Y", 0.8669, 0.2325, 0.874], ["O", 0.7253, 0.7137, 0.8289], ["O", 0.5932, 0.4958, 0.7168], ["O", 0.09, 0.8795, 0.8482], ["O", 0.4728, 0.1538, 0.7181], ["Mg", 0.0178, 0.827, 0.6801], ["O", 0.7578, 0.2682, 0.7757], ["Mg", 0.0181, 0.1451, 0.8077], ["O", 0.7217, 0.2606, 0.8419], ["O", 0.9985, 0.1828, 0.7296], ["Y", 0.9452, 0.7996, 0.8067], ["O", 0.772, 0.594, 0.7727], ["O", 0.8403, 0.1716, 0.6575], ["O", 0.4962, 0.485, 0.6573], ["Mg", 0.6929, 0.1782, 0.6813], ["O", 0.801, 0.7835, 0.7211], ["Mg", 0.2824, 0.0209, 0.8758], ["O", 0.0167, 0.2302, 0.9111], ["Y", 0.6543, 0.1684, 0.9339], ["O", 0.1778, 0.8298, 0.6575], ["Y", 0.1504, 0.4626, 0.9341], ["Y", 0.2603, 0.383, 0.7602], ["Mg", 0.1495, 0.2285, 0.8795], ["O", 0.4022, 0.9732, 0.7716], ["O", 0.3127, 0.6243, 0.8642], ["O", 0.493, 0.4835, 0.9641], ["Y", 0.2391, 0.7421, 0.7637], ["O", 0.8215, 0.1572, 0.9634], ["O", 0.9913, 0.4951, 0.9614], ["Mg", 0.4606, 0.3271, 0.6874], ["O", 0.1478, 0.9827, 0.7083], ["O", 0.4695, 0.1611, 0.908], ["Mg", 0.1791, 0.1852, 0.9389], ["O", 0.3291, 0.1638, 0.962], ["O", 0.9933, 0.9793, 0.6575], ["O", 0.1586, 0.3212, 0.9655], ["O", 0.3262, 0.1662, 0.6592], ["O", 0.1974, 0.1738, 0.7862], ["Mg", 0.9222, 0.7144, 0.74], ["Mg", 0.9997, 0.8382, 0.9415], ["O", 0.6491, 0.4888, 0.9105], ["Y", 0.6354, 0.6606, 0.936], ["O", 0.469, 0.5487, 0.7847], ["O", 0.3194, 0.6394, 0.9607], ["O", 0.1697, 0.6384, 0.808], ["Y", 0.1395, 0.6897, 0.8549], ["O", 0.4853, 0.9967, 0.9622], ["Mg", 0.577, 0.2764, 0.8703], ["O", 0.5012, 0.0176, 0.6577], ["Mg", 0.6124, 0.5051, 0.8058], ["O", 0.0087, 0.0071, 0.9626], ["Mg", 0.5056, 0.9903, 0.734], ["O", 0.6558, 0.3372, 0.9635], ["O", 0.6544, 0.834, 0.6571], ["Mg", 0.3482, 0.2467, 0.8187], ["O", 0.3532, 0.6852, 0.6574], ["Y", 0.1769, 0.6303, 0.689], ["O", 0.0279, 0.4367, 0.8538], ["O", 0.3108, 0.3647, 0.911], ["Mg", 0.6193, 0.6379, 0.7494], ["Mg", 0.8462, 0.4904, 0.6797], ["O", 0.6664, 0.3369, 0.6585], ["O", 0.5813, 0.7099, 0.8917], ["Mg", 0.511, 0.8647, 0.6792], ["Y", 0.9466, 0.3395, 0.743], ["O", 0.6621, 0.015, 0.7096], ["O", 0.8147, 0.3561, 0.9068], ["O", 0.8684, 0.8147, 0.9068], ["O", 0.9919, 0.6526, 0.7072], ["Y", 0.6234, 0.8126, 0.8043], ["O", 0.5691, 0.4391, 0.8493], ["O", 0.258, 0.3384, 0.8427], ["O", 0.8604, 0.954, 0.7891], ["O", 0.5488, 0.9258, 0.8325], ["Y", 0.6341, 0.3473, 0.745], ["Y", 0.7625, 0.6252, 0.8703], ["Y", 0.4232, 0.4985, 0.8735], ["O", 0.0868, 0.8244, 0.7676], ["O", 0.2908, 0.8551, 0.8931], ["O", 0.1725, 0.5271, 0.7378], ["Y", 0.1163, 0.1684, 0.6878], ["Mg", 0.194, 0.4733, 0.8277], ["O", 0.5865, 0.8132, 0.7568], ["Y", 0.4918, 0.8496, 0.8789], ["O", 0.6855, 0.8494, 0.9629]]}, "definitions": "The barrier for holes is the channel's valence edge less the insulator's, and that for electrons is the insulator's conduction edge less the channel's. By our own rule, the glass's valence edge passes over one filled level for every 20 anions, which in oxides usually puts it 0.2 to 0.7 eV under the highest, and with nitrogen can put it further. Its conduction edge passes over up to as many empty levels that are spread over fewer than ten atoms.", "run_times": ["r²SCAN and HSE06 on the channel's crystal (8 atoms): 8 s on 16 vCPUs (Intel Xeon).", "melt, quench and vibrations of the glass with PET-MAD, 6 runs (108 atoms): 1,428 to 1,977 s each on 4 vCPUs (AMD EPYC).", "r²SCAN relaxation of the glass in the DFT code, 6 runs (108 atoms): 84 to 479 s each on 16 vCPUs (AMD EPYC, Intel Xeon).", "levels of the glass in the DFT code, once with HSE06 and twice with dielectric-dependent PBE0, 6 runs (108 atoms): 195 to 563 s each on 16 vCPUs (AMD EPYC, Intel Xeon).", "melt and quench of the insulator on the channel with PET-MAD, 10 runs (279 atoms): 1,160 to 1,906 s each on 16 vCPUs (AMD EPYC).", "r²SCAN relaxation of the stack in the DFT code, 10 runs (375 atoms): 198 to 315 s each on 16 vCPUs (AMD EPYC, Intel Xeon)."]}